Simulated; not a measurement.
{"material": "amorphous Sn₄₀In₂₈Al₂₅Ga₇ oxide", "nominal_atomic_percent": {"Al": 9.26, "Ga": 2.59, "In": 10.37, "O": 62.96, "Sn": 14.81}, "how_its_cells_were_made": "The learned potential PET-MAD-S 1.6 cooled 6 melts of about 100 atoms (starting temperature 3500 to 4100 K) at 78 to 240 K/ps, with its pressure corrected to DFT's, to 45% of their starting temperature, and then to 300 K in a few ps. VASP, in r²SCAN+rVV10 without spin, then relaxed each glass's atoms and volume at 0 K. Springs kept the hot anions from pairing. So fast a quench leaves more disorder than a real glass has, and the composition may really crystallise or unmix.", "cell": "Number 2 of 6. One cell's values scatter about the glass's.", "atoms_in_the_cell": {"Al": 9, "Ga": 2, "In": 11, "O": 63, "Sn": 15}, "structure": {"method": "A learned potential's quench, last relaxed in r²SCAN+rVV10 by our DFT code.", "cubic_cell_side_angstrom": 10.587, "positions_angstrom": {"Al": [[7.0, 0.96, 8.18], [2.43, 7.42, 0.26], [4.57, 4.58, 0.5], [4.47, 1.92, 9.87], [4.55, 0.77, 2.21], [10.57, 8.42, 1.28], [1.85, 0.04, 10.42], [8.24, 7.79, 3.39], [4.76, 3.83, 3.62]], "Ga": [[2.93, 8.72, 3.08], [7.29, 0.15, 2.35]], "In": [[0.63, 6.47, 8.32], [2.29, 2.6, 1.7], [0.53, 3.29, 5.26], [1.0, 5.77, 3.12], [5.67, 3.42, 6.8], [7.32, 3.54, 1.01], [9.46, 6.2, 6.02], [9.24, 3.42, 8.27], [0.4, 8.87, 5.26], [0.23, 0.48, 3.0], [3.49, 9.44, 7.42]], "O": [[6.87, 6.65, 3.56], [4.62, 8.5, 8.99], [7.29, 2.82, 5.43], [1.01, 4.88, 9.58], [4.42, 2.81, 5.14], [9.45, 2.46, 4.04], [4.65, 5.36, 4.84], [9.82, 1.89, 6.84], [9.27, 2.94, 10.33], [6.48, 8.15, 1.09], [2.04, 4.55, 4.56], [7.35, 8.29, 9.27], [7.23, 2.7, 8.15], [9.42, 7.68, 4.62], [2.27, 7.52, 9.02], [2.79, 5.19, 7.5], [5.62, 5.54, 7.49], [8.11, 1.58, 1.58], [1.97, 2.23, 6.53], [3.65, 7.89, 1.52], [5.84, 0.05, 1.15], [9.07, 7.39, 1.91], [3.48, 0.84, 0.49], [6.62, 8.3, 6.09], [9.75, 10.53, 4.65], [7.62, 5.28, 5.66], [5.57, 3.1, 0.09], [6.32, 5.62, 0.71], [6.47, 3.77, 3.03], [8.81, 4.58, 1.97], [7.22, 0.24, 6.57], [4.26, 5.05, 2.24], [3.81, 5.99, 10.31], [8.83, 5.41, 9.9], [1.94, 10.22, 5.99], [5.52, 0.56, 9.08], [10.41, 4.59, 7.07], [7.53, 9.38, 3.54], [0.91, 4.05, 1.92], [5.91, 0.7, 3.56], [2.36, 7.13, 3.93], [9.8, 8.0, 10.24], [3.18, 3.39, 10.48], [0.95, 6.69, 1.19], [8.16, 0.21, 9.32], [0.11, 10.55, 9.51], [10.0, 5.01, 4.33], [4.13, 2.46, 2.57], [2.49, 0.13, 8.7], [0.96, 9.06, 3.08], [4.78, 8.29, 3.82], [1.6, 9.04, 0.54], [4.18, 2.72, 8.25], [0.82, 2.34, 8.88], [1.59, 1.89, 3.83], [4.51, 0.01, 6.0], [3.35, 10.55, 3.27], [9.36, 7.23, 7.79], [1.06, 7.02, 6.26], [0.88, 1.19, 1.04], [9.53, 10.01, 1.53], [3.91, 7.48, 6.58], [10.25, 9.73, 7.14]], "Sn": [[9.51, 0.98, 0.2], [2.32, 3.54, 8.56], [3.12, 1.23, 5.05], [9.2, 9.05, 8.67], [5.3, 6.88, 2.26], [8.18, 4.1, 3.97], [5.92, 9.42, 10.15], [5.92, 9.7, 4.86], [7.94, 6.96, 0.2], [0.85, 0.75, 7.58], [10.29, 4.69, 0.52], [8.53, 1.26, 5.46], [4.11, 6.56, 8.44], [2.79, 6.08, 5.58], [6.05, 6.52, 5.64]]}}, "density": {"method": "The volume that VASP's r²SCAN+rVV10 gave after the learned potential's quench.", "known_error": "It was 4% from the measured density (root mean square) in 45 oxide glasses and dense films.", "g_per_cm3": 6.2}, "thermal_conductivity": {"method": "Calculated by the harmonic theory of Allen and Feldman, in r²SCAN+rVV10 without spin, by our plane-wave PAW DFT code. That relaxed the cell's atoms again at its volume, to 0.003 eV/Å, and found its force constants by perturbation theory, at 500 eV and Γ. They were interpolated to 4×4×4 wavevectors, with the long-ranged forces of the Born charges. A mode's diffusivity sums its couplings to the others by the heat flux, and we gave that sum's delta function a Gaussian's standard deviation of 1.2 meV, which is four spacings of the lower half of the modes. The modes have Bose–Einstein statistics, and the structure is frozen at every temperature. Anharmonicity, the long free paths of sound waves, any electrons' heat and a film's interfaces are left out.", "known_error": "It usually reads low, and it failed its check on films. For about 55 bulk oxide glasses at room temperature, it gave a median 0.8 of the measured value, and 0.65 to 1.1 for eight in ten. About a quarter of those were measured as diffusivities, which we multiplied by our own heat capacities. For 19 oxide and nitride films the median was 0.8 too, but that range was 0.5 to 1.6, and it predicted the changes between one laboratory's films no better than assuming none. In–Zn and In–Ga–Zn oxides read 0.45 to 0.75, and no oxide of Hf or Zr could be checked. Other temperatures are nearly unchecked, and the cold values can be much lower still, as Si₃N₄'s was at 100 K.", "at_300_k_w_per_m_k": 0.874, "along_x_y_and_z_at_300_k_w_per_m_k": [0.892, 0.899, 0.832], "by_temperature_w_per_m_k": {"100 K": 0.44, "150 K": 0.606, "200 K": 0.727, "250 K": 0.813, "300 K": 0.874, "400 K": 0.95, "500 K": 0.992, "600 K": 1.02}}, "dielectric_response": {"method": "Perturbation theory in r²SCAN+rVV10 by our DFT code, on a shifted 2×2×2 mesh, with the ions' part from the harmonic modes at Γ. One soft mode can dominate that part in a cell.", "known_error": "These weren't themselves checked against measurements. In 356 oxide cells both constants were a median 2% above those of a method in VASP, whose static constant erred by about 25% against measured oxides. That one was 1.6 to 1.8 times too high for five of nine films with much La or Zr, and only 0.4 to 0.6 of the four highest measured constants, those of Nb₂O₅, SrTa₂O₆, LaLuO₃ and a bismuth borate.", "electronic_dielectric_constant": 4.07, "static_dielectric_constant": 19.2, "mean_born_charges_e": {"Al": 3.01, "Ga": 3.03, "In": 3.32, "O": -2.06, "Sn": 4.03}}, "notes_on_the_results": {"remarks": ["1 of the 6 melts showed Bragg peaks at first, and ended amorphous only when cooled again, faster."]}, "run_times": ["r²SCAN+rVV10 relaxation, perturbation theory with a field and Allen–Feldman sums in our DFT code (100 atoms): 610 s on 16 vCPUs (AMD EPYC)."]}